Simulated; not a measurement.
{"formula": "GeRuSe", "space_group": "Pmn2_1", "property": "electronic permittivity and Born charges", "method": {"name": "HSE06 perturbation theory, with the ions held, on the structure from r²SCAN", "program": "dft", "known_error": "In our tests of HSE06 on 19 crystals without moments, the electronic permittivity was typically 2% from the measured one, and at worst 35% too low."}, "notes": ["The indices and the reflectance, at normal incidence, hold well below the gap and above the vibrations, and the polarisability is by Clausius and Mossotti's relation. A single permittivity is a mean over directions, and the single index and the reflectance follow from the mean electronic permittivity. The principal indices are listed lowest first, and the birefringence is their spread.", "Tensors have x along a and y in the plane of a and b, and a Born tensor is that of the atom at its site's listed position, with a row for each direction of the field.", "The structure's stability wasn't tested in HSE06."], "caution": "Some of these results are doubtful; see the notes after them.", "values": {"electronic_permittivity": 16.3, "refractive_index": 4.04, "principal_refractive_indices": [3.782, 4.106, 4.219], "birefringence": 0.437, "reflectance_below_the_gap": 0.364, "electronic_polarisability_Å3_per_formula_unit": 10.4, "electronic_permittivity_tensor": [[14.3, 0, 0], [0, 16.9, 0], [0, 0, 17.8]], "born_charges_e": [{"site": "Ge", "mean": 3.43, "tensor": [[3.14, 0, 0], [0, 3.83, -0.06], [0, -0.12, 3.32]]}, {"site": "Ru", "mean": -4.99, "tensor": [[-5.77, 0, 0], [0, -5.0, 0.17], [0, 1.02, -4.21]]}, {"site": "Se", "mean": 1.56, "tensor": [[2.63, 0, 0], [0, 1.17, 0.48], [0, -0.07, 0.89]]}]}, "structure": {"cell": {"a": 3.025, "b": 5.504, "c": 6.245}, "sites": [["Ge", "2a", 0, 0.0681, 0], ["Ru", "2a", 0, 0.2595, 0.348], ["Se", "2a", 0, 0.4218, 0.728]], "relaxed_in": "r²SCAN", "starting_structure": "a calculated one from the Alexandria database"}, "ground_state": {"method": "r²SCAN", "program": "dft", "energy_above_hull_meV_per_atom": 34, "magnetic_order": "none"}, "notes_on_the_results": {"notes": ["Where the gap without exact exchange is narrow or closed, as it is here, HSE06's electronic permittivity can be far off.", "The remaining notes are on the crystal's structure and ground state.", "At its size, the gap in r²SCAN is typically 20 to 40% too narrow, by our tests, and can be under half the real one."]}, "run_times": {"this_property": ["HSE06 single point (6 atoms, 72 k-points): 13 s on 16 vCPUs (AMD EPYC).", "HSE06 DFPT permittivity and Born charges with their ground state (6 atoms, 72 k-points, further k-points of its own for the field's response): 2.2 min on 16 vCPUs (AMD EPYC).", "Together these used 38 vCPU-minutes."]}}